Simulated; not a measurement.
{"formula": "As4Se2S3", "space_group": "C2/c", "property": "shifts of the vibrations at Γ with pressure", "method": {"name": "harmonic modes at Γ, from force constants by displacements in r²SCAN+rVV10, in cells with 2% less and more volume, with the shape and atoms relaxed", "program": "The DFT code, with our own scripts for the modes and their slopes", "known_error": "In our tests on 14 insulators without moments, half of 62 measured slopes, all under 10 cm⁻¹ per GPa, were met within 0.4, and nine in ten within 1.1."}, "notes": ["A Grüneisen parameter is −d ln ν/d ln V, and a slope is that times the frequency over the bulk modulus, both at zero pressure and 0 K.", "A line whose frequency is imaginary or zero is given no shift.", "Under 50 cm⁻¹ neither a Grüneisen parameter nor a slope counts as a value, since a small error in the forces can change them much.", "In our tests, two codes' Grüneisen parameters differed by up to 0.15 for lines above 170 cm⁻¹, and mostly by up to 0.4 for those from 90 to 150, and none under 90 was compared. For a line near 90 cm⁻¹ that pressure softens fast, they were −5.9 and −4.4.", "Polar modes are taken at their transverse frequencies.", "The cell's angles change too, so the axes' changes needn't add up to the volume's.", "A negative frequency is an imaginary one.", "Wavevectors q are in the reciprocal axes of the conventional cell."], "caution": "Some of these results are doubtful; see the notes after them.", "values": {"highest_mode_slope_cm-1_per_GPa": -0.3, "highest_mode_gruneisen_parameter": -0.02, "least_gruneisen_parameter_of_modes_from_50_cm-1": -0.1, "modes": [{"frequency_cm-1": -14, "symmetry": "Bu", "allowed_in": "infrared", "gruneisen_parameter": null, "slope_cm-1_per_GPa": null, "kinetic_energy_and_motion": "As 57%, Se 25%, S 18%"}, {"frequency_cm-1": 33, "symmetry": "Bu", "allowed_in": "infrared", "gruneisen_parameter": null, "slope_cm-1_per_GPa": null, "kinetic_energy_and_motion": "As 39%, Se 34%, S 28%"}, {"frequency_cm-1": 37, "symmetry": "Bg", "allowed_in": "Raman", "gruneisen_parameter": null, "slope_cm-1_per_GPa": null, "kinetic_energy_and_motion": "Se 52%, As 33%, S 15%"}, {"frequency_cm-1": 41, "symmetry": "Au", "allowed_in": "infrared", "gruneisen_parameter": null, "slope_cm-1_per_GPa": null, "kinetic_energy_and_motion": "Se 70%, As 24%"}, {"frequency_cm-1": 48, "symmetry": "Bg", "allowed_in": "Raman", "gruneisen_parameter": null, "slope_cm-1_per_GPa": null, "kinetic_energy_and_motion": "As 40%, Se 32%, S 27%"}, {"frequency_cm-1": 54, "symmetry": "Ag", "allowed_in": "Raman", "gruneisen_parameter": 1.1, "slope_cm-1_per_GPa": 3.1, "kinetic_energy_and_motion": "Se 83%, As 16%"}, {"frequency_cm-1": 56, "symmetry": "Bu", "allowed_in": "infrared", "gruneisen_parameter": 1.3, "slope_cm-1_per_GPa": 3.8, "kinetic_energy_and_motion": "As 69%, S 28%"}, {"frequency_cm-1": 57, "symmetry": "Au", "allowed_in": "infrared", "gruneisen_parameter": 1.8, "slope_cm-1_per_GPa": 5.6, "kinetic_energy_and_motion": "As 58%, Se 26%, S 16%"}, {"frequency_cm-1": 58, "symmetry": "Ag", "allowed_in": "Raman", "gruneisen_parameter": 2.4, "slope_cm-1_per_GPa": 7.6, "kinetic_energy_and_motion": "As 63%, S 24%"}, {"frequency_cm-1": 64, "symmetry": "Au", "allowed_in": "infrared", "gruneisen_parameter": 1.8, "slope_cm-1_per_GPa": 6.3, "kinetic_energy_and_motion": "As 68%, Se 19%"}, {"frequency_cm-1": 70, "symmetry": "Bg", "allowed_in": "Raman", "gruneisen_parameter": 1.4, "slope_cm-1_per_GPa": 5.4, "kinetic_energy_and_motion": "As 42%, S 41%, Se 18%"}, {"frequency_cm-1": 72, "symmetry": "Bu", "allowed_in": "infrared", "gruneisen_parameter": 0.9, "slope_cm-1_per_GPa": 3.7, "kinetic_energy_and_motion": "As 49%, Se 38%"}, {"frequency_cm-1": 77, "symmetry": "Au", "allowed_in": "infrared", "gruneisen_parameter": 1.6, "slope_cm-1_per_GPa": 6.6, "kinetic_energy_and_motion": "As 59%, S 25%, Se 16%"}, {"frequency_cm-1": 90, "symmetry": "Bu", "allowed_in": "infrared", "gruneisen_parameter": 1.3, "slope_cm-1_per_GPa": 6.2, "kinetic_energy_and_motion": "S 56%, As 40%"}, {"frequency_cm-1": 91, "symmetry": "Ag", "allowed_in": "Raman", "gruneisen_parameter": 1.6, "slope_cm-1_per_GPa": 7.8, "kinetic_energy_and_motion": "Se 41%, As 35%, S 24%"}, {"frequency_cm-1": 98, "symmetry": "Bg", "allowed_in": "Raman", "gruneisen_parameter": 0.3, "slope_cm-1_per_GPa": 1.6, "kinetic_energy_and_motion": "Se 46%, As 41%"}, {"frequency_cm-1": 104, "symmetry": "Bg", "allowed_in": "Raman", "gruneisen_parameter": 0.8, "slope_cm-1_per_GPa": 4.4, "kinetic_energy_and_motion": "As 65%, Se 20%"}, {"frequency_cm-1": 105, "symmetry": "Bu", "allowed_in": "infrared", "gruneisen_parameter": -0.1, "slope_cm-1_per_GPa": -0.6, "kinetic_energy_and_motion": "S 44%, As 33%, Se 24%"}, {"frequency_cm-1": 106, "symmetry": "Au", "allowed_in": "infrared", "gruneisen_parameter": 1.0, "slope_cm-1_per_GPa": 5.5, "kinetic_energy_and_motion": "As 55%, S 34%"}, {"frequency_cm-1": 114, "symmetry": "Ag", "allowed_in": "Raman", "gruneisen_parameter": 0.9, "slope_cm-1_per_GPa": 5.3, "kinetic_energy_and_motion": "Se 45%, As 37%, S 19%"}, {"frequency_cm-1": 115, "symmetry": "Bg", "allowed_in": "Raman", "gruneisen_parameter": 0.4, "slope_cm-1_per_GPa": 2.7, "kinetic_energy_and_motion": "S 75%"}, {"frequency_cm-1": 127, "symmetry": "Bg", "allowed_in": "Raman", "gruneisen_parameter": 0.6, "slope_cm-1_per_GPa": 4.1, "kinetic_energy_and_motion": "S 59%, Se 23%, As 19%"}, {"frequency_cm-1": 130, "symmetry": "Ag", "allowed_in": "Raman", "gruneisen_parameter": 0.9, "slope_cm-1_per_GPa": 6.0, "kinetic_energy_and_motion": "S 66%, As 18%, Se 16%"}, {"frequency_cm-1": 148, "symmetry": "Bu", "allowed_in": "infrared", "gruneisen_parameter": 0.4, "slope_cm-1_per_GPa": 3.2, "kinetic_energy_and_motion": "S 52%, Se 27%, As 21%"}, {"frequency_cm-1": 155, "symmetry": "Au", "allowed_in": "infrared", "gruneisen_parameter": 0.4, "slope_cm-1_per_GPa": 3.1, "kinetic_energy_and_motion": "S 39%, As 31%, Se 30%"}, {"frequency_cm-1": 162, "symmetry": "Au", "allowed_in": "infrared", "gruneisen_parameter": 0.2, "slope_cm-1_per_GPa": 1.6, "kinetic_energy_and_motion": "As 55%, S 26%, Se 19%"}, {"frequency_cm-1": 167, "symmetry": "Bg", "allowed_in": "Raman", "gruneisen_parameter": 0.0, "slope_cm-1_per_GPa": 0.3, "kinetic_energy_and_motion": "As 77%, S 18%"}, {"frequency_cm-1": 174, "symmetry": "Ag", "allowed_in": "Raman", "gruneisen_parameter": 0.18, "slope_cm-1_per_GPa": 1.7, "kinetic_energy_and_motion": "As 77%, S 19%"}, {"frequency_cm-1": 183, "symmetry": "Ag", "allowed_in": "Raman", "gruneisen_parameter": 0.05, "slope_cm-1_per_GPa": 0.5, "kinetic_energy_and_motion": "As 80%, S 16%"}, {"frequency_cm-1": 205, "symmetry": "Bu", "allowed_in": "infrared", "gruneisen_parameter": 0.26, "slope_cm-1_per_GPa": 2.9, "kinetic_energy_and_motion": "As 56%, Se 38%; stretches As–Se"}, {"frequency_cm-1": 214, "symmetry": "Bg", "allowed_in": "Raman", "gruneisen_parameter": 0.22, "slope_cm-1_per_GPa": 2.5, "kinetic_energy_and_motion": "As 72%, Se 25%; stretches As–Se"}, {"frequency_cm-1": 215, "symmetry": "Au", "allowed_in": "infrared", "gruneisen_parameter": 0.27, "slope_cm-1_per_GPa": 3.1, "kinetic_energy_and_motion": "As 60%, Se 30%; stretches As–Se"}, {"frequency_cm-1": 219, "symmetry": "Ag", "allowed_in": "Raman", "gruneisen_parameter": 0.23, "slope_cm-1_per_GPa": 2.7, "kinetic_energy_and_motion": "As 71%, Se 27%; stretches As–Se"}, {"frequency_cm-1": 221, "symmetry": "Bg", "allowed_in": "Raman", "gruneisen_parameter": 0.15, "slope_cm-1_per_GPa": 1.8, "kinetic_energy_and_motion": "As 71%, Se 23%"}, {"frequency_cm-1": 227, "symmetry": "Ag", "allowed_in": "Raman", "gruneisen_parameter": 0.04, "slope_cm-1_per_GPa": 0.5, "kinetic_energy_and_motion": "As 78%, Se 20%"}, {"frequency_cm-1": 254, "symmetry": "Bu", "allowed_in": "infrared", "gruneisen_parameter": 0.24, "slope_cm-1_per_GPa": 3.2, "kinetic_energy_and_motion": "As 50%, Se 47%; stretches As–Se"}, {"frequency_cm-1": 262, "symmetry": "Au", "allowed_in": "infrared", "gruneisen_parameter": 0.28, "slope_cm-1_per_GPa": 4.0, "kinetic_energy_and_motion": "Se 40%, As 39%, S 21%; stretches As–Se"}, {"frequency_cm-1": 262, "symmetry": "Ag", "allowed_in": "Raman", "gruneisen_parameter": 0.28, "slope_cm-1_per_GPa": 4.0, "kinetic_energy_and_motion": "Se 35%, S 33%, As 32%; stretches As–Se"}, {"frequency_cm-1": 270, "symmetry": "Bg", "allowed_in": "Raman", "gruneisen_parameter": 0.21, "slope_cm-1_per_GPa": 3.1, "kinetic_energy_and_motion": "As 57%, Se 41%; stretches As–Se"}, {"frequency_cm-1": 291, "symmetry": "Au", "allowed_in": "infrared", "gruneisen_parameter": 0.2, "slope_cm-1_per_GPa": 3.2, "kinetic_energy_and_motion": "S 54%, As 38%; stretches As–S"}, {"frequency_cm-1": 291, "symmetry": "Ag", "allowed_in": "Raman", "gruneisen_parameter": 0.15, "slope_cm-1_per_GPa": 2.4, "kinetic_energy_and_motion": "S 44%, As 43%"}, {"frequency_cm-1": 311, "symmetry": "Bg", "allowed_in": "Raman", "gruneisen_parameter": -0.09, "slope_cm-1_per_GPa": -1.5, "kinetic_energy_and_motion": "S 71%, As 29%; stretches As–S"}, {"frequency_cm-1": 319, "symmetry": "Ag", "allowed_in": "Raman", "gruneisen_parameter": 0.01, "slope_cm-1_per_GPa": 0.1, "kinetic_energy_and_motion": "S 71%, As 29%; stretches As–S"}, {"frequency_cm-1": 322, "symmetry": "Bu", "allowed_in": "infrared", "gruneisen_parameter": 0.08, "slope_cm-1_per_GPa": 1.4, "kinetic_energy_and_motion": "S 74%, As 22%; stretches As–S"}, {"frequency_cm-1": 325, "symmetry": "Bg", "allowed_in": "Raman", "gruneisen_parameter": 0.13, "slope_cm-1_per_GPa": 2.3, "kinetic_energy_and_motion": "S 76%, As 21%; stretches As–S"}, {"frequency_cm-1": 337, "symmetry": "Bu", "allowed_in": "infrared", "gruneisen_parameter": 0.04, "slope_cm-1_per_GPa": 0.7, "kinetic_energy_and_motion": "S 74%, As 25%; stretches As–S"}, {"frequency_cm-1": 342, "symmetry": "Au", "allowed_in": "infrared", "gruneisen_parameter": 0.01, "slope_cm-1_per_GPa": 0.1, "kinetic_energy_and_motion": "S 71%, As 27%; stretches As–S"}, {"frequency_cm-1": 351, "symmetry": "Bu", "allowed_in": "infrared", "gruneisen_parameter": -0.01, "slope_cm-1_per_GPa": -0.2, "kinetic_energy_and_motion": "S 69%, As 31%; stretches As–S"}, {"frequency_cm-1": 355, "symmetry": "Au", "allowed_in": "infrared", "gruneisen_parameter": -0.06, "slope_cm-1_per_GPa": -1.1, "kinetic_energy_and_motion": "S 69%, As 31%; stretches As–S"}, {"frequency_cm-1": 371, "symmetry": "Ag", "allowed_in": "Raman", "gruneisen_parameter": -0.04, "slope_cm-1_per_GPa": -0.9, "kinetic_energy_and_motion": "S 80%, As 20%; stretches As–S"}, {"frequency_cm-1": 372, "symmetry": "Bg", "allowed_in": "Raman", "gruneisen_parameter": -0.02, "slope_cm-1_per_GPa": -0.3, "kinetic_energy_and_motion": "S 79%, As 20%; stretches As–S"}], "bulk_modulus_GPa": 19, "percent_change_of_axes_for_1_percent_of_volume": {"a": 0.24, "b": 0.38, "c": 0.32}}, "structure": {"cell": {"a": 9.996, "b": 11.161, "c": 8.758, "beta": 109.2}, "sites": [["As", "8f", 0.1029, 0.0693, 0.1504], ["As", "8f", 0.1064, 0.4435, 0.4834], ["Se", "8f", 0.1782, 0.3725, 0.9019], ["S", "4e", 0, 0.3389, 0.25], ["S", "8f", 0.0788, 0.1266, 0.5742]], "relaxed_in": "r²SCAN+rVV10", "starting_structure": "a calculated one from the Alexandria database"}, "ground_state": {"method": "r²SCAN+rVV10", "program": "dft", "energy_above_hull_meV_per_atom": 93, "magnetic_order": "none"}, "notes_on_the_results": {"notes": ["The lowest frequency is too near zero to tell whether the crystal would distort, since for such a vibration a real one under 32 cm⁻¹ can't be told from an imaginary one.", "Its harmonic spectrum, by frozen waves, has a mode of 14i cm⁻¹ at the zone-boundary point q = (1, 0, 0), so the crystal may distort at 0 K, and all of this is for the undistorted structure.", "The remaining notes are on the crystal's structure and ground state.", "At its size, the gap in r²SCAN+rVV10 is typically 20 to 40% too narrow, by our tests, and can be under half the real one."]}, "run_times": {"this_property": ["r²SCAN+rVV10 relaxation in a fixed cell, 9 runs (18 atoms, 100 k-points): from 15 s (1 step) to 56 s (7 steps) on 16 vCPUs (AMD EPYC), summing to 5.2 min.", "r²SCAN+rVV10 finite-difference Γ-point phonons with their ground state (18 atoms, 45 k-points): 13 s on one H100 GPU.", "r²SCAN+rVV10 finite-difference Γ-point phonons with their ground state, 3 runs (18 atoms, 200 k-points): 12 to 25 min each on 16 vCPUs, summing to 53 min.", "Together these used 16 vCPU-hours and 13 s of an H100."]}}